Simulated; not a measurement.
{"material": "amorphous SiO₂/largely crystalline HfO₂ with an oxide layer of 50% Ba and 50% P", "family": "dipole layers between amorphous silica and largely crystalline hafnia", "design": {"dopant": "P", "codopant": "Ba", "share": 50}, "added_cations_1e14_per_cm2": {"Ba": 3.63, "P": 3.63}, "method": "Learned potentials made this structure. NEP89 quenched the two films, and PET-MAD relaxed them, and then, with every mass set to 25 u, melted the middle of the stack at 5000 K, held it at 3200 K for 4.5 ps, cooled it to 1400 K in 9 ps and then to 100 K, and relaxed it. r²SCAN at 500 eV (PAW, Γ point, dipole correction) then relaxed it for up to 12 steps, towards 0.12 eV/Å. Atoms tagged 0 stayed where the potentials put them, and those tagged 2 moved as one body. The undoped stacks' and crystalline oxides' values were calculated beforehand in the DFT code, with the same PAW files. A threshold shift is the vacuum step of a blank, which is the same stack with a layer of HfO₂, less this stack's. In trials with P alone, no chain of bonds joined the silica to the hafnia in 3 of 16 cells. The shift of such a cell is that of two separate faces with the oxide between them, and not of a bonded gate stack.", "check_against_measurements": "This method missed its check: for six elements, differences between mean shifts were 0.32 V off, where 0.25 was allowed and predicting no change gives 0.44. That supports a large change's direction, and not its size. The other quantities are unchecked. No measured shift was compared for Ba. No measured shift was compared for P.", "limits": "There is no silicon channel, gate metal or fixed charge, and the layer was put at the interface by hand. The potentials have no explicit long-range electrostatics. PET-MAD's energies favour large dipoles more than r²SCAN's do, so it probably exaggerates differences between layers. The slab's free faces can set its gap. The melt's height is fixed by an assumed volume for each oxide, which the added thickness mostly repeats.", "note": "This is one small glass. Its step scatters from glass to glass by 0.6 to 1.2 V, depending on the layer, so only the mean of many is a prediction. A state's shares are as the DFT code divides it among the atoms, and another division would give other shares.", "zero_of_the_shifts": "The blank only adds HfO₂ to HfO₂, which should shift nothing, yet its vacuum step lies 0.26 ± 0.05 V from that of the stack with no layer, for an unknown cause. So the zero of these shifts is unsure by about that much, and those from the blank were mostly more negative than the measured ones.", "threshold_shift_of_all_cells_V": {"mean": -0.84, "standard_error": 0.082, "cells": 128, "mean_from_the_stack_with_no_layer": -0.575}, "r2SCAN": {"vacuum_step_hafnia_less_silica_eV": -0.716, "slab_gap_eV": 4.24, "highest_filled_state_shares": {"O": 0.94, "Si": 0.05, "Hf": 0.0, "P": 0.0, "Ba": 0.01}, "lowest_empty_state_shares": {"O": 0.39, "Si": 0.0, "Hf": 0.6, "P": 0.0, "Ba": 0.0}, "threshold_shift_V": -0.701, "largest_force_left_eV_per_angstrom": 0.097, "dopants": {"Ba": {"effective_coordination_number": 5.22, "oxygen_bond_angstrom": 2.69, "share_of_its_oxygens_on_Si": 0.39, "share_of_its_oxygens_on_Hf": 0.44}, "P": {"effective_coordination_number": 3.86, "oxygen_bond_angstrom": 1.539, "share_of_its_oxygens_on_Si": 0.13, "share_of_its_oxygens_on_Hf": 0.6}}, "Si_O_Si_bridges": 45, "oxygens_on_one_Si": 6, "O_O_bonds": 0}, "structure_from_the_learned_potentials": {"cell_angstrom": [10.5, 10.5, 30.0], "elements": "O O O O O O Si O O O O O Si Si O O Si O O Si O O Si Si O O O Si O Si Si O O O O O Si O O O Si O O Si Si Si O Si Si Si Si Si O O Si Si O O O O O Si O O Si O O O O O O O Hf O Hf Hf O Hf Hf Hf O Hf O O O O O O O Hf Hf O Hf Hf O O O O Hf O O O Hf O O O O Hf O O O O O Hf O O O Hf Hf Hf O Hf O O O Hf Hf O O O O O O O O O O Hf Hf O O O Hf O P O Ba O O O Ba O O P O O Ba O Ba O P O O P O O", "tags": "1101110100001111010000111111010101100110101000101111100111111001100000012111212122221221212121112122112121121112211121111222212211221222212111221111111111111111111111", "positions_angstrom": [[7.628, 5.508, 12.513], [2.058, 0.562, 12.939], [5.738, 10.232, 6.315], [6.168, 6.997, 13.981], [4.752, 6.025, 17.344], [4.982, 2.528, 9.435], [6.43, 6.566, 7.543], [3.877, 8.331, 16.513], [1.25, 0.537, 7.428], [0.655, 1.933, 5.308], [3.642, 8.702, 6.753], [6.142, 5.999, 9.065], [7.596, 7.542, 14.562], [5.281, 7.036, 10.013], [10.063, 1.359, 9.152], [3.898, 2.508, 12.819], [0.728, 7.141, 7.944], [2.342, 2.212, 9.176], [9.621, 7.134, 5.397], [8.644, 1.46, 8.282], [10.139, 5.967, 7.701], [3.02, 0.403, 5.635], [6.046, 5.854, 12.784], [9.168, 8.816, 12.2], [5.785, 9.69, 12.666], [6.413, 2.745, 11.688], [1.826, 8.475, 11.778], [1.13, 4.46, 12.782], [0.461, 9.756, 5.202], [5.452, 2.919, 13.057], [0.999, 1.764, 8.464], [5.178, 6.312, 11.481], [2.16, 6.698, 7.292], [0.998, 7.219, 9.562], [5.355, 4.524, 13.38], [4.944, 6.432, 6.829], [1.363, 0.512, 5.811], [7.682, 2.365, 9.288], [10.319, 9.897, 12.633], [7.773, 0.113, 8.056], [3.763, 1.454, 9.375], [8.379, 9.39, 5.886], [0.309, 2.712, 15.33], [7.14, 9.61, 6.943], [4.124, 10.233, 6.692], [3.674, 7.267, 7.464], [1.524, 3.022, 12.034], [10.28, 2.947, 6.292], [0.968, 7.21, 11.179], [6.452, 9.655, 11.253], [1.405, 9.546, 12.97], [6.358, 2.071, 10.191], [8.076, 3.773, 14.55], [0.056, 8.493, 7.349], [9.87, 8.713, 5.896], [2.673, 1.798, 12.091], [1.71, 8.994, 14.407], [9.909, 7.499, 11.614], [7.1, 1.709, 18.999], [1.474, 5.782, 11.868], [7.407, 8.417, 15.935], [9.252, 5.818, 6.345], [8.962, 2.128, 6.83], [6.017, 8.425, 10.288], [8.617, 5.015, 13.75], [9.746, 4.379, 5.701], [3.961, 7.389, 9.059], [6.796, 8.162, 7.606], [7.65, 5.815, 6.751], [4.055, 0.388, 8.186], [0.745, 3.134, 7.608], [3.374, 0.943, 10.876], [5.197, 6.653, 23.268], [8.601, 4.18, 20.988], [5.4, 0.37, 19.183], [8.65, 5.644, 19.583], [5.196, 2.769, 24.741], [6.977, 8.326, 20.713], [3.447, 4.065, 24.371], [1.596, 0.468, 19.53], [1.697, 2.77, 24.743], [6.948, 9.316, 24.368], [10.447, 0.287, 22.982], [6.947, 2.816, 22.786], [5.27, 9.547, 20.95], [5.2, 8.022, 24.739], [5.197, 10.462, 24.793], [8.644, 6.303, 14.801], [3.445, 2.815, 22.786], [1.449, 5.576, 19.217], [3.447, 9.316, 24.368], [10.362, 1.647, 19.231], [6.945, 4.066, 24.371], [10.353, 3.05, 20.673], [6.994, 9.696, 19.255], [10.253, 4.415, 19.106], [3.447, 0.288, 22.979], [8.621, 1.631, 21.122], [8.695, 6.652, 23.269], [10.45, 8.066, 22.782], [1.758, 6.923, 20.845], [8.81, 9.399, 20.892], [10.447, 9.313, 24.37], [3.469, 10.167, 19.285], [3.448, 5.538, 22.982], [2.312, 6.89, 17.786], [5.071, 1.734, 20.743], [1.697, 6.652, 23.266], [0.114, 9.636, 19.08], [7.959, 0.292, 15.188], [6.96, 4.442, 18.994], [8.698, 8.021, 24.74], [8.697, 10.462, 24.798], [6.92, 3.004, 20.59], [5.248, 4.221, 20.9], [5.202, 6.95, 21.152], [10.448, 2.813, 22.789], [8.766, 0.295, 19.411], [0.034, 8.255, 20.635], [3.378, 3.309, 20.688], [1.716, 9.474, 20.991], [5.198, 1.402, 23.268], [3.448, 8.065, 22.784], [1.697, 5.211, 24.794], [5.197, 5.212, 24.795], [5.328, 5.735, 19.456], [1.697, 1.402, 23.27], [8.698, 2.771, 24.743], [2.59, 2.452, 18.848], [7.058, 6.944, 19.235], [8.693, 5.212, 24.797], [6.946, 5.538, 22.981], [10.275, 6.932, 19.056], [6.951, 8.066, 22.783], [1.697, 8.02, 24.738], [6.95, 0.29, 22.981], [1.698, 10.461, 24.796], [3.546, 8.556, 20.716], [10.446, 4.066, 24.373], [1.738, 1.712, 21.145], [8.756, 6.89, 21.176], [3.415, 4.917, 19.363], [8.699, 1.403, 23.272], [10.445, 5.538, 22.983], [7.564, 9.967, 16.381], [1.828, 4.435, 14.301], [0.615, 8.589, 16.598], [10.02, 4.546, 13.02], [4.424, 1.627, 17.45], [4.276, 7.657, 18.984], [4.474, 10.161, 14.691], [1.553, 4.232, 20.869], [5.952, 2.022, 14.251], [2.925, 1.92, 17.416], [1.996, 0.719, 17.285], [1.102, 4.783, 16.73], [8.903, 1.696, 13.377], [2.711, 2.946, 16.232], [6.642, 2.996, 16.485], [6.21, 10.404, 16.937], [1.319, 3.745, 15.681], [8.128, 9.599, 11.265], [8.723, 10.025, 17.39], [3.814, 7.236, 17.517], [6.176, 0.487, 10.359], [8.382, 8.487, 13.551]]}, "structure_after_r2SCAN": {"cell_angstrom": [10.5, 10.5, 30.0], "elements": "O O O O O O Si O O O O O Si Si O O Si O O Si O O Si Si O O O Si O Si Si O O O O O Si O O O Si O O Si Si Si O Si Si Si Si Si O O Si Si O O O O O Si O O Si O O O O O O O Hf O Hf Hf O Hf Hf Hf O Hf O O O O O O O Hf Hf O Hf Hf O O O O Hf O O O Hf O O O O Hf O O O O O Hf O O O Hf Hf Hf O Hf O O O Hf Hf O O O O O O O O O O Hf Hf O O O Hf O P O Ba O O O Ba O O P O O Ba O Ba O P O O P O O", "tags": "1101110100001111010000111111010101100110101000101111100111111001100000012111212122221221212121112122112121121112211121111222212211221222212111221111111111111111111111", "positions_angstrom": [[7.612, 5.398, 12.34], [2.178, 0.391, 12.934], [5.738, 10.232, 6.315], [6.239, 6.902, 13.859], [4.876, 5.593, 17.035], [4.975, 2.474, 9.492], [6.43, 6.566, 7.543], [4.112, 7.89, 16.15], [1.25, 0.537, 7.428], [0.655, 1.933, 5.308], [3.642, 8.702, 6.753], [6.142, 5.999, 9.065], [7.692, 7.386, 14.391], [5.266, 7.016, 10.005], [10.062, 1.354, 9.146], [3.868, 2.541, 12.531], [0.728, 7.141, 7.944], [2.348, 2.221, 9.166], [9.621, 7.134, 5.397], [8.644, 1.46, 8.282], [10.139, 5.967, 7.701], [3.02, 0.403, 5.635], [6.044, 5.753, 12.692], [9.264, 8.684, 12.061], [5.948, 9.609, 12.646], [6.453, 2.675, 11.693], [1.94, 8.291, 11.762], [1.134, 4.275, 12.628], [0.461, 9.756, 5.202], [5.401, 2.843, 12.994], [0.999, 1.764, 8.464], [5.13, 6.259, 11.442], [2.16, 6.698, 7.292], [1.051, 7.192, 9.53], [5.356, 4.447, 13.323], [4.944, 6.432, 6.829], [1.363, 0.512, 5.811], [7.677, 2.367, 9.27], [10.428, 9.777, 12.43], [7.773, 0.113, 8.056], [3.748, 1.424, 9.372], [8.379, 9.39, 5.886], [0.369, 2.464, 15.052], [7.14, 9.61, 6.943], [4.124, 10.233, 6.692], [3.674, 7.267, 7.464], [1.436, 2.787, 11.937], [10.28, 2.947, 6.292], [1.057, 7.064, 11.135], [6.544, 9.587, 11.209], [1.468, 9.39, 12.911], [6.378, 2.024, 10.2], [8.057, 3.58, 14.29], [0.056, 8.493, 7.349], [9.87, 8.713, 5.896], [2.668, 1.642, 12.018], [1.635, 8.802, 14.35], [9.996, 7.337, 11.552], [7.209, 1.33, 18.733], [1.534, 5.591, 11.728], [7.605, 8.234, 15.779], [9.252, 5.818, 6.345], [8.962, 2.128, 6.83], [6.022, 8.388, 10.26], [8.61, 4.844, 13.538], [9.746, 4.379, 5.701], [3.961, 7.389, 9.059], [6.796, 8.162, 7.606], [7.65, 5.815, 6.751], [4.055, 0.388, 8.186], [0.745, 3.134, 7.608], [3.308, 0.765, 10.788], [5.323, 6.25, 22.931], [8.724, 3.791, 20.681], [5.531, -0.022, 18.89], [8.773, 5.238, 19.271], [5.322, 2.366, 24.405], [7.111, 7.931, 20.376], [3.572, 3.662, 24.035], [1.713, 0.069, 19.17], [1.823, 2.366, 24.407], [7.074, 8.913, 24.032], [10.573, -0.117, 22.646], [7.072, 2.412, 22.45], [5.398, 9.152, 20.604], [5.325, 7.618, 24.402], [5.322, 10.058, 24.457], [8.709, 6.112, 14.614], [3.571, 2.411, 22.45], [1.58, 5.169, 18.863], [3.573, 8.912, 24.032], [10.49, 1.254, 18.917], [7.07, 3.662, 24.034], [10.492, 2.658, 20.35], [7.143, 9.298, 18.921], [10.369, 4.012, 18.803], [3.573, -0.116, 22.643], [8.755, 1.248, 20.806], [8.821, 6.248, 22.932], [10.576, 7.662, 22.446], [1.896, 6.546, 20.482], [8.944, 9.004, 20.58], [10.573, 8.91, 24.034], [3.597, 9.779, 18.94], [3.574, 5.135, 22.645], [2.451, 6.513, 17.42], [5.179, 1.351, 20.442], [1.822, 6.248, 22.93], [0.22, 9.232, 18.727], [7.898, 0.146, 14.902], [7.079, 4.056, 18.691], [8.823, 7.617, 24.403], [8.822, 10.059, 24.462], [7.032, 2.634, 20.294], [5.365, 3.847, 20.59], [5.32, 6.567, 20.815], [10.574, 2.41, 22.452], [8.885, -0.063, 19.131], [0.162, 7.862, 20.295], [3.493, 2.928, 20.378], [1.83, 9.092, 20.644], [5.324, 0.999, 22.932], [3.574, 7.661, 22.448], [1.822, 4.808, 24.458], [5.322, 4.808, 24.459], [5.444, 5.348, 19.132], [1.823, 0.998, 22.934], [8.824, 2.367, 24.407], [2.645, 2.122, 18.539], [7.189, 6.551, 18.908], [8.819, 4.808, 24.461], [7.071, 5.134, 22.645], [10.394, 6.533, 18.709], [7.076, 7.663, 22.447], [1.822, 7.616, 24.401], [7.075, -0.114, 22.644], [1.824, 10.057, 24.46], [3.661, 8.164, 20.376], [10.572, 3.662, 24.036], [1.871, 1.314, 20.802], [8.891, 6.499, 20.842], [3.54, 4.518, 19.034], [8.825, 0.999, 22.935], [10.57, 5.134, 22.647], [7.652, 9.809, 16.121], [1.852, 4.261, 14.131], [0.424, 7.982, 16.35], [10.026, 4.404, 12.828], [4.517, 1.37, 17.16], [4.403, 7.265, 18.642], [4.485, 9.946, 14.618], [1.676, 3.856, 20.552], [5.708, 1.896, 14.204], [3.019, 1.619, 17.118], [2.143, 0.393, 16.942], [1.146, 4.448, 16.558], [9.079, 1.556, 13.185], [2.765, 2.665, 15.946], [6.766, 2.7, 16.311], [6.288, 10.145, 16.715], [1.388, 3.466, 15.462], [8.215, 9.453, 11.125], [8.848, 9.955, 17.06], [3.958, 6.83, 17.172], [6.259, 0.436, 10.347], [8.516, 8.347, 13.425]]}, "run_times": ["melt and quench of 2 cells with the learned potential PET-MAD, 64 runs (166 atoms): 2,567 to 7,205 s each on 4 vCPUs (AMD EPYC, Intel Xeon).", "r²SCAN relaxation, 128 runs (166 atoms): 124 to 1,775 s each on 16 vCPUs (AMD EPYC, Intel Xeon).", "HSE06 single point, 4 runs (166 atoms): 391 to 830 s each on 16 vCPUs (AMD EPYC)."]}